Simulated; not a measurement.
{"title": "Infrared bands before and after a step. SbH₃(g) → SbH₂* + H*, at two bonded surface atoms (bare Si and bare Si) on otherwise H-covered Si(110)", "sort": "dissociative adsorption", "process": "epitaxy on Si from the vapour, or its doping, pretreatment or contamination", "equation": "SbH₃(g) → SbH₂* + H*", "surface": "H-covered Si(110): unreconstructed. Each dangling bond bears H, except at the reacting site. The site is two bonded surface atoms (Si and Si), which are bare. What it costs to uncover a site isn't counted. In the equation, * marks a group on the surface.", "molecules": ["stibine"], "series": [{"series": "dissociative adsorption, as the reaction changes (crystal: Si; face: (110); cover of the other sites: H; at two bonded surface atoms (bare Si and bare Si))", "what_changes": "the reaction", "here": "SbH₃(g) → SbH₂* + H*"}, {"series": "dissociative adsorption, as the face changes (reaction: SbH₃(g) → SbH₂* + H*; crystal: Si; cover of the other sites: H)", "what_changes": "the face", "here": "(110), at two bonded surface atoms (bare Si and bare Si)"}, {"series": "dissociative adsorption, as the crystal changes (reaction: SbH₃(g) → SbH₂* + H*; face: (110); cover of the other sites: H; site: two bonded surface atoms)", "what_changes": "the crystal", "here": "Si, at two bonded surface atoms (bare Si and bare Si)"}, {"series": "dissociative adsorption, as the site changes (reaction: SbH₃(g) → SbH₂* + H*; crystal: Si; face: (110); cover of the other sites: H)", "what_changes": "the site", "here": "at two bonded surface atoms (bare Si and bare Si)"}], "method": {"structures": "The slab has 5 atomic layers, and was built at the bulk's r²SCAN+rVV10 lattice constants. Its lowest layer is held, as is the underside's ending of H. The top's reconstruction and cover were chosen, and weren't tested against others. A learned potential (or in a few steps a rule) proposed the step's product, and r²SCAN+rVV10 in our DFT code relaxed it and the surface before the step. Lower forms may exist. The periodic cell is 11.53 by 10.87 Å at 90°, with about 10 Å of vacuum along z. For this record each method relaxed all but the 24 held atoms again, in that same cell, by our quasi-Newton optimiser on VASP's forces, to 0.015 eV/Å unless a doubt says otherwise.", "dft": "Plane-wave PAW DFT in VASP 6.6.1, with a cutoff of 520 eV, a 2×2 mesh of k-points shifted from Γ by 0.5 and 0.5 of a step, Gaussian smearing of 0.02 eV, a dipole correction, and no spin unless a note says so. A value is r²SCAN+rVV10's unless it names another method.", "vibrations": "Each method's force constants are from central differences of its forces, at ±0.03 Å, or ±0.015 Å for an H on C, N, O, F or another H. Only the atoms whose positions are listed move: the added and the reacting groups, some other groups whose bond to H the step stretches, shortens or turns, and some of the atoms that hold them. The others are held in place, and atoms that a translation of the slab relates share their constants.", "bands": "A band gathers nearby modes with one assignment, and gives their summed intensity and their mean wavenumber, weighted by the intensities of r²SCAN+rVV10's modes. Another method's modes, and those with every moving H replaced by D, are matched by overlap, and left out where that is poor. Modes under 300 cm⁻¹ aren't given, nor the slab's own, nor most that are dark because like groups move out of phase. A band's coupling is the kinetic energy that the held neighbours would have as free masses, as a share of its own. It's stated from 4%, where the band is less sure, and the band is left out from 8%, or from 30% for a ligand's own motion. Some that are given still lie among the slab's own phonons, and would mix with them.", "assignments": "Our code makes the assignments, by each bond's share of the potential energy and the bends' kinetic energies. Shares are rough for bends, and for bonds in a ring or a bridge, so a name with a share under half is unsure too. “On” lists a group's bonded neighbours, and a dash says nothing of a bond's order. A force constant is the Cartesian one between the bond's two atoms, along the bond, and not a valence one.", "intensities": "An intensity is the usual double-harmonic one, per mole of cells, for only the named directions of the field. The normal one is from the slope of the whole cell's dipole, so it includes the slab's screening, and is that for a field in the vacuum. That slope is found from the forces in fields of ±0.1 V/Å. The in-plane one sums both directions, from PBEsol's Born charges by perturbation theory, with no dipole correction. These are rough on so few k-points, and what their sum misses zero by is taken off the slab's own heavy atoms. ", "anharmonicity": "“With anharmonicity” is an estimate for stretches of H, which takes each bond as a Morse oscillator whose exponent is from DFT's forces at ±0.06 Å, with one exponent for all of a carbon's H. It's rough for hydrogen-bonded groups."}, "known_errors": ["Against 31 measured bands of groups on semiconductors, r²SCAN+rVV10's wavenumbers (with anharmonicity for stretches of H, and otherwise harmonic) are a median 0.6% off, or 12 cm⁻¹, with 12 too high. 30 are within 6%, and the worst is 7% off. Of 23 differences of 20 cm⁻¹ or more between like bands, 23 have the right sign, and their median error is 30%. That passed our marks, which were a median of 2.5%, nine in ten within 6%, four signs in five, and differences to 50%.", "Intensities weren't checked on surfaces. In 21 measured bands of 8 small gases, r²SCAN+rVV10's are a median 18% off, and lie between 0.7 and 1.6 times the measured ones, which are themselves unsure by 10 to 20%.", "On 10 structures, letting one more shell of atoms move moved the bands above 1200 cm⁻¹ by a median of under 0.1% (at most 0.9%), and moved or split the lower ones by a median 0.7% (at most 7.4%). The former's intensities of over 10 km/mol changed by a median of under 1% (at most 87%).", "On 10 structures, a cutoff of 800 eV with finer grids (or on a metal a finer k-mesh and semicore shells) moved the bands above 1200 cm⁻¹ by a median 0.4% (at most 0.9%), and moved or split the lower ones by a median 0.2% (at most 2.1%). The former's intensities of over 10 km/mol changed by a median 3% (at most 25%).", "Wavenumbers are unscaled, and are for this one structure at rest, with its periodic images moving in phase. Overtones, Fermi resonances, line widths, temperature, other conformers and sites, and coupling to groups that are held are all left out."], "before_the_step": {"moving_atoms": "SiH", "modes_given": "3 of 6", "bands": [{"assignment": "Si–H stretch of SiH on three Si", "at": "Si11", "modes": 1, "harmonic_per_cm": {"r²SCAN+rVV10": 2157, "rev-vdW-DF2": 2082, "PBEsol": 2091}, "with_anharmonicity_per_cm": 2077, "harmonic_with_D_per_cm": 1551, "bond_Å": {"r²SCAN+rVV10": 1.493, "rev-vdW-DF2": 1.506, "PBEsol": 1.507}, "force_constant_eV_per_Å2": 16.0}, {"assignment": "bend of SiH on three Si", "at": "Si11", "modes": 2, "harmonic_per_cm": {"r²SCAN+rVV10": 624, "rev-vdW-DF2": 601, "PBEsol": 586}, "range_per_cm": [615, 631], "harmonic_with_D_per_cm": 467, "normal_intensity_km_per_mol": {"r²SCAN+rVV10": 1.2, "rev-vdW-DF2": 1.1, "PBEsol": 0.8}}], "agreement": "rev-vdW-DF2's wavenumbers lie a mean 3.6% below r²SCAN+rVV10's. PBEsol's wavenumbers lie a mean 4.6% below r²SCAN+rVV10's.", "positions_Å": "Si11 5.77 8.14 13.63; H81 5.78 9.01 14.84"}, "after_the_step": {"moving_atoms": "Si₃SbH₄", "modes_given": "11 of 24", "bands": [{"assignment": "Si–H stretch of SiH on three Si", "at": "Si5 Si11", "modes": 2, "harmonic_per_cm": {"r²SCAN+rVV10": 2143, "rev-vdW-DF2": 2065, "PBEsol": 2066}, "range_per_cm": [2140, 2148], "with_anharmonicity_per_cm": 2063, "harmonic_with_D_per_cm": 1541, "bond_Å": {"r²SCAN+rVV10": 1.495, "rev-vdW-DF2": 1.508, "PBEsol": 1.511}, "force_constant_eV_per_Å2": 15.7}, {"assignment": "Sb–H stretch of SbH₂ on Si", "at": "Sb83", "modes": 2, "harmonic_per_cm": {"r²SCAN+rVV10": 1925, "rev-vdW-DF2": 1833, "PBEsol": 1863}, "range_per_cm": [1919, 1936], "by_field_per_cm": {"normal": 1921, "in_plane": 1926}, "with_anharmonicity_per_cm": 1853, "harmonic_with_D_per_cm": 1367, "normal_intensity_km_per_mol": {"r²SCAN+rVV10": 27, "rev-vdW-DF2": 28, "PBEsol": 26}, "in_plane_intensity_km_per_mol": {"PBEsol": 440}, "bond_Å": {"r²SCAN+rVV10": 1.722, "rev-vdW-DF2": 1.744, "PBEsol": 1.736}, "force_constant_eV_per_Å2": 13.4}, {"assignment": "scissor of SbH₂ on Si", "at": "Sb83", "modes": 1, "harmonic_per_cm": {"r²SCAN+rVV10": 814, "rev-vdW-DF2": 779, "PBEsol": 767}, "harmonic_with_D_per_cm": 578}, {"assignment": "bend of SiH on three Si", "at": "Si5 Si11", "modes": 4, "harmonic_per_cm": {"r²SCAN+rVV10": 629, "rev-vdW-DF2": 607, "PBEsol": 590}, "range_per_cm": [615, 637], "harmonic_with_D_per_cm": 473}, {"assignment": "rock of SbH₂ on Si", "at": "Sb83", "modes": 1, "harmonic_per_cm": {"r²SCAN+rVV10": 541, "rev-vdW-DF2": 519, "PBEsol": 509}, "harmonic_with_D_per_cm": 405, "normal_intensity_km_per_mol": {"r²SCAN+rVV10": 1.0, "rev-vdW-DF2": 1.2, "PBEsol": 0.8}}, {"assignment": "wag of SbH₂ on Si", "at": "Sb83", "share_percent": 74, "mixed_with": "motion of the slab's own bonds (17%)", "modes": 1, "harmonic_per_cm": {"r²SCAN+rVV10": 528, "rev-vdW-DF2": 508, "PBEsol": 494}}], "agreement": "rev-vdW-DF2's wavenumbers lie a mean 4.0% below r²SCAN+rVV10's, and it agrees on the order of 3 of 3 pairs of bands 20 to 200 cm⁻¹ apart. PBEsol's wavenumbers lie a mean 5.2% below r²SCAN+rVV10's, and it agrees on the order of 3 of 3 pairs of bands 20 to 200 cm⁻¹ apart.", "positions_Å": "Si2 3.85 1.39 13.65; Si5 5.77 2.73 13.61; Si11 5.77 -2.74 13.62; H81 5.79 -1.87 14.83; Sb83 3.83 0.22 16.00; H84 5.77 3.59 14.83; H85 5.51 0.53 16.20; H86 3.45 1.76 16.67"}, "difference_spectrum": {"about": "r²SCAN+rVV10's harmonic spectrum of the moving groups alone, after the step less before, for a field along the normal, with Gaussian lines 20 cm⁻¹ wide at half height. These are its largest peaks above 950 cm⁻¹ that come from the bands given, each as the km/mol of one line of the same height. A band that only shifts makes a loss beside a gain, though one of the two can be too low or too weak to be listed. Gases aren't included. Nor are any groups that were held, whose intensities can change by as much or more, as an adsorbate screens or turns them.", "peaks": [{"per_cm": 2161, "mostly": "Si–H stretch of SiH on three Si"}, {"per_cm": 2141, "mostly": "Si–H stretch of SiH on three Si"}, {"per_cm": 1920, "gain": 25, "mostly": "Sb–H stretch of SbH₂ on Si"}], "held_groups": "By PBEsol's forces in fields of ±0.1 V/Å, and with each bond as a local mode, the held bonds' stretches' summed normal intensity goes from 67 to 50 km/mol for 9 Si–H."}, "run_times": ["r²SCAN+rVV10 relaxation in VASP, after a rough warm-up in PBEsol, 2 runs (82 to 86 atoms): 321 to 1,177 s each on 32 vCPUs (AMD EPYC).", "r²SCAN+rVV10 force constants and dipole derivatives by finite differences in VASP, after a rough warm-up in PBEsol, 3 runs (82 to 86 atoms): 1,268 to 16,563 s each on 32 vCPUs (AMD EPYC, Intel Xeon).", "r²SCAN+rVV10 forces in two fields along the normal in VASP, after a rough warm-up in PBEsol, 2 runs (82 to 86 atoms): 356 to 429 s each on 32 vCPUs (AMD EPYC).", "rev-vdW-DF2 relaxation in VASP, after a rough warm-up in PBEsol, 2 runs (82 to 86 atoms): 520 to 1,021 s each on 16 vCPUs (AMD EPYC).", "rev-vdW-DF2 force constants and dipole derivatives by finite differences in VASP, after a rough warm-up in PBEsol, 2 runs (82 to 86 atoms): 1,857 to 7,852 s each on 16 vCPUs (AMD EPYC).", "rev-vdW-DF2 forces in two fields along the normal in VASP, after a rough warm-up in PBEsol, 2 runs (82 to 86 atoms): 441 to 690 s each on 16 vCPUs (AMD EPYC).", "PBEsol relaxation in VASP, after a rough warm-up in PBEsol, 2 runs (82 to 86 atoms): 311 to 325 s each on 16 vCPUs (AMD EPYC).", "PBEsol force constants and dipole derivatives by finite differences in VASP, after a rough warm-up in PBEsol, 2 runs (82 to 86 atoms): 610 to 3,585 s each on 16 vCPUs (AMD EPYC).", "PBEsol Born charges by perturbation theory in VASP, after a rough warm-up in PBEsol, 2 runs (82 to 86 atoms): 1,225 to 1,336 s each on 16 vCPUs (AMD EPYC).", "PBEsol forces in two fields along the normal in VASP, after a rough warm-up in PBEsol, 2 runs (82 to 86 atoms): 242 to 527 s each on 16 vCPUs (AMD EPYC)."]}